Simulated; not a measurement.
{"step": "Si(CH3)2(OC(CF3)(CHC(CF3)(O)))* → Si(CH3)(OC(CF3)(CHC(CF3)(O)))* + CH3*", "face": "Ir(111)", "about": "Part of a network of reactions for the thermal atomic layer deposition of Ir on itself. The slab was cut from the crystal at rev-vdW-DF2's lattice (a = 3.859 Å), and is 11.1 Å thick, with its lowest 67% of atoms held. In rev-vdW-DF2's tests of this slab with Cl, CO and an adatom, a finer k-mesh than the energies' moved an energy of adsorption by up to 0.02 eV (1.0%), a wider cell (where the site was the same) by 0.05 eV (2.3%), and more held layers by 0.06 eV (2.9%), where the percentages are of those energies' mean size.", "method": "Plane-wave PAW DFT in our DFT code. rev-vdW-DF2 made the structures and vibrations, from starts that learned potentials proposed, and r²SCAN+rVV10, optB88-vdW and RPBE are single points on those structures. optB88-vdW is close kin to rev-vdW-DF2, so their agreement shows little, and RPBE has no dispersion, so it binds large fragments too weakly. A star marks what is adsorbed. Each fragment is alone in its cell on a clean face, where a film that grows is crowded and rough. Energies are electronic, with no zero-point energy unless they say so. The slab is Ir150, with its lowest 100 atoms held, in a cell of 1.61 nm² by 30 Å, with a dipole correction. Its k-mesh is 2×2 shifted for structures and 3×3 shifted for energies, which are extrapolated from a Gaussian smearing of 0.2 eV. Each energy had a search for lower electronic states. rev-vdW-DF2's also tested for a magnet, and the other methods have spin only where it found one. Wavenumbers are with the slab held still, so by the reduced mass the stretch of a bond to one of its atoms is too low, by up to about half where that atom is much the lighter. Reactants and products are each at their lowest found, and apart, from runs that aren't among those timed here. Atoms count as bonded within 1.22 times the sum of their covalent radii plus 0.1 Å, and hollows of different stacking aren't told apart.", "search": "The learned potential PET-MAD began 18 scans and 40 guesses with the bonds half made, and refined the lowest, which it also tried at 24 other places. Another learned potential climbed from 32 copies of the lowest tops. DFT tried 3 of the lowest paths, and a lower one may exist. Moves between sites and conformers are taken to be faster than the step. One calculator jumped between all these structures, which is the likely cause of any warning on its trajectory's energy.", "known_errors": ["Against 15 barriers of small molecules on Ru, Rh, Ir and NiAl, derived from measurements (three are those of functionals that match molecular beams, one of them RPBE), the mean absolute error was 0.41 eV (46% of the mean size) in rev-vdW-DF2, 0.50 (55%) in r²SCAN+rVV10, 0.35 (39%) in optB88-vdW and 0.16 (18%) in RPBE. On average rev-vdW-DF2 put the 7 from the gas 0.56 eV (77%) too low, the 5 splittings on the surface 0.29 eV (31%) too low and the 3 recombinations 0.28 eV (22%) too high. In rev-vdW-DF2, 29 differences between them of over 0.2 eV (0.87 on average) were 58% off, and 86% had the right sign. So rev-vdW-DF2 missed our pass mark (0.2 eV and 25%, with differences under 50% off and 85% right in sign). RPBE met it. Trends between faces are barely tested. No measured case had a halogen, a precursor or a large ligand, or was on Mo or a silicide.", "A random 162 steps were searched again on PET-MAD alone, about three times as hard and from another seed. In rev-vdW-DF2 its top was over 0.1 eV lower (about 14% of a typical barrier) in 24, and that much higher in 11. Only 10 of the lower ones were converged saddles that lead to the products, and those were at most 0.5 eV lower.", "As a test of the program alone, VASP made r²SCAN+rVV10 single points on the same structures for 1099 steps of smaller fragments without spin. Its barriers differed from our DFT code's by a mean 0.004 eV (0.6% of their mean size), and by at most 0.03."], "outcome": "The top is a saddle that was converged on DFT's forces, with a negative curvature along its mode. DFT relaxations from its two sides gave the structures before and after it. Those could stop at 0.05 eV/Å, so either may be a shelf and no true minimum.", "top_above_the_reactants_eV": {"rev-vdW-DF2": 0.38, "r²SCAN+rVV10": 0.35, "optB88-vdW": 0.49, "RPBE": 0.53, "range": "0.18 eV, 41% of their mean size (0.14 eV without RPBE)"}, "reaction_energy_eV": {"rev-vdW-DF2": -0.43, "r²SCAN+rVV10": -0.48, "optB88-vdW": -0.33, "RPBE": -0.27, "range": "0.21 eV, 56% of their mean size (0.15 eV without RPBE)", "signs": "agree"}, "rates": {"about": "By transition-state theory, at kT/h over the highest in free energy of the top and the two sides, with no tunnelling, diffusion or count of equivalent paths. Where two fragments meet, a constant is per site, and is to be multiplied by both coverages. The adsorbate's atoms vibrate harmonically on a rigid slab, with imaginary modes and those under 50 cm⁻¹ raised to that, which understates the entropy of what is loosely bound.", "°C": [200, 300, 400], "forward": {"rev-vdW-DF2_zero_point_change_to_the_top_eV": -0.03, "rev-vdW-DF2_prefactor_over_the_top_at_300_°C_per_s": "1.3e+12", "log10_rate_constant_per_s": {"rev-vdW-DF2": [8.3, 9.0, 9.4], "r²SCAN+rVV10": [8.6, 9.3, 9.7], "optB88-vdW": [7.1, 8.0, 8.6], "RPBE": [6.8, 7.7, 8.4], "range": [1.8, 1.6, 1.3], "range_without_RPBE": [1.5, 1.3, 1.1]}}, "backward": {"rev-vdW-DF2_zero_point_change_to_the_top_eV": 0.01, "rev-vdW-DF2_prefactor_over_the_top_at_300_°C_per_s": "9.8e+11", "log10_rate_constant_per_s": {"rev-vdW-DF2": [3.2, 4.7, 5.8], "r²SCAN+rVV10": [3.0, 4.6, 5.7], "optB88-vdW": [3.1, 4.6, 5.7], "RPBE": [3.4, 4.9, 5.9], "range": [0.4, 0.3, 0.2], "range_without_RPBE": [0.2, 0.1, 0.1]}}}, "in_rev-vdW-DF2": {"apart": {"Si(CH3)2(OC(CF3)(CHC(CF3)(O)))*": "Si to 1 Ir; C to 1 Ir (×3); O to 1 Ir", "CH3*": "C to 1 Ir", "Si(CH3)(OC(CF3)(CHC(CF3)(O)))*": "Si to 3 Ir; C to 1 Ir (×3); O to 1 Ir"}, "along_the_path": {"before": {"eV_against_the_top_on_the_structures_mesh": -0.39, "parting_C1–Si5_Å": 1.87, "bonded": "Si to 1 Ir; C to 1 Ir (×3); O to 1 Ir"}, "top": {"eV_against_the_top_on_the_structures_mesh": 0.0, "parting_C1–Si5_Å": 2.08, "bonded": "C to 1 Ir (×4); Si to 2 Ir; O to 1 Ir"}, "after": {"eV_against_the_top_on_the_structures_mesh": -0.18, "parting_C1–Si5_Å": 3.12, "bonded": "C to 2 Ir; H to 1 Ir; Si to 2 Ir; C to 1 Ir (×3); O to 1 Ir"}}, "at_the_top": {"bonds_to_the_slab_Å": {"C1–Ir(s)": [2.31], "Si5–Ir(s)": [2.3, 2.71], "C11–Ir(s)": [2.21], "C12–Ir(s)": [2.18], "C14–Ir(s)": [2.13], "O15–Ir(s)": [2.06]}, "own_bonds_Å": {"C1–Si5": 2.08, "Si5–C6": 1.87, "Si5–O10": 1.7, "O10–C11": 1.38, "C11–C12": 1.44, "C12–C14": 1.5, "C14–O15": 1.38, "C14–C16": 1.54, "C16–F17": 1.36, "C16–F18": 1.35, "C16–F19": 1.35, "C11–C20": 1.53, "C20–F21": 1.35, "C20–F22": 1.36, "C20–F23": 1.35}, "bader_charge_e": -0.01, "bader_charges_e": {"C1": -0.61, "Si5": 2.49, "C6": -0.72, "O10": -1.31, "C11": 0.54, "C12": -0.07, "C14": 0.49, "O15": -0.93, "C16": 1.74, "F17": -0.61, "F18": -0.64, "F19": -0.64, "C20": 1.75, "F21": -0.64, "F22": -0.64, "F23": -0.61}, "work_function_eV": {"clean": 5.75, "with_it": 5.5}, "d_band_centre_of_the_bonded_atoms_when_clean_eV": -2.13, "largest_move_of_a_slab_atom_Å": 0.31, "wavenumbers_cm-1": "110i 47 57 62 66 70 83 108 120 128 164 181 196 204 209 221 234 249 257 283 305 329 347 391 401 405 472 478 491 512 534 555 569 603 618 671 690 702 735 741 775 788 795 839 922 977 996 1059 1070 1092 1099 1134 1178 1195 1210 1231 1235 1327 1368 1383 1391 1397 2849 2897 2933 3017 3022 3042 3061", "structure_Å": "C1 0.00 0.00 2.46; H2 0.33 -0.82 3.15; H3 -0.57 0.76 3.00; H4 1.00 0.40 2.21; Si5 -1.39 -1.52 2.12; C6 -2.67 -0.91 3.33; H7 -2.24 -0.84 4.34; H8 -3.08 0.07 3.04; H9 -3.50 -1.63 3.34; O10 -0.71 -2.87 2.89; C11 -0.61 -4.17 2.45; C12 0.67 -4.78 2.20; H13 0.81 -5.81 2.53; C14 1.94 -3.99 2.05; O15 1.78 -2.63 1.94; C16 2.94 -4.30 3.17; F17 2.44 -3.88 4.36; F18 3.18 -5.63 3.28; F19 4.13 -3.68 3.00; C20 -1.61 -5.01 3.25; F21 -1.53 -6.34 2.99; F22 -2.89 -4.62 3.04; F23 -1.37 -4.85 4.58; Ir(s) -0.36 0.08 0.18; Ir(s) -1.77 -2.29 -0.02; Ir(s) -0.40 -4.64 0.30; Ir(s) 2.42 -4.65 0.08; Ir(s) 1.09 -2.27 0.03"}}, "notes": ["Whatever has over nine atoms other than H is in a wider cell than the rest. Each energy is taken against its own cell's clean slab."], "run_times": ["a search for a fragment's poses with the learned potential PET-MAD (173 atoms): 2,201 s on 16 vCPUs (Intel Xeon).", "a search for a step's saddles with the learned potential PET-MAD (173 atoms): 2,965 s on 16 vCPUs (AMD EPYC).", "rev-vdW-DF2 search for a saddle and its ends in our DFT code, with the learned potential PET-MAD choosing the steps, 2 runs (173 atoms): 2,252 to 5,056 s each on 16 vCPUs (AMD EPYC, Intel Xeon).", "rev-vdW-DF2 relaxation of a slab in our DFT code (150 atoms): 177 s on 16 vCPUs (AMD EPYC).", "a run of our DFT code that needed more memory, 2 runs (150 to 173 atoms): 260 to 590 s each on 16 vCPUs (AMD EPYC, Intel Xeon).", "rev-vdW-DF2 single point on a slab in our DFT code, with a search for lower electronic states, 2 runs (150 to 173 atoms): 866 to 962 s each on 32 vCPUs (AMD EPYC, Intel Xeon).", "r²SCAN+rVV10 single point on a slab in our DFT code, with a search for lower electronic states, 2 runs (150 to 173 atoms): 475 to 828 s each on 16 vCPUs (AMD EPYC).", "optB88-vdW single point on a slab in our DFT code, with a search for lower electronic states, 2 runs (150 to 173 atoms): 189 to 287 s each on 16 vCPUs (AMD EPYC, Intel Xeon).", "RPBE single point on a slab in our DFT code, with a search for lower electronic states, 2 runs (150 to 173 atoms): 123 to 417 s each on 16 vCPUs (AMD EPYC, Intel Xeon).", "rev-vdW-DF2 single point on a slab in our DFT code, with a search for lower electronic states (150 atoms): 111 s on 16 vCPUs (AMD EPYC).", "searches for saddles and their ends with a learned potential, and not DFT (173 atoms): 23 s on one shared H100.", "rev-vdW-DF2 force constants of an adsorbate by finite differences in our DFT code, 4 runs (173 atoms): 1,975 to 5,988 s each on 16 vCPUs (AMD EPYC, Intel Xeon)."]}